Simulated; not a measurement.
{"formula": "Hf2N2Se", "space_group": "P6_3/mmc", "property": "point defect", "of": {"defect": "Al on Hf's site"}, "method": {"name": "HSE06 supercell at one k-point, with the atoms held where r²SCAN left them after a search in PBEsol, and corrected for its size", "program": "VASP 6.6.1, with our DFT code for the band gap and the permittivities, and pydefect 0.10.1 for the correction"}, "notes": ["Charges from +1 to −1 were calculated, in a supercell of 70 atoms whose images lie 9.6 Å apart. There, at one mean-value k-point, away from Γ, VASP relaxed nine defect structures with PBEsol, and then, with r²SCAN, the best at each charge that the defect held. A relaxation stops, often at its first step in the second functional, once it is predicted to gain under 4 meV more in the first or 8 meV in the second, and that gain is counted. One that runs out of steps may have up to 50 meV left. The size correction (after Kumagai and Oba) uses a static permittivity of 18 to 28 by axis.", "Only the nearest neighbours are listed, so longer bonds may be left out.", "A shallow level's depth isn't the hybrid's own, since the model takes its mass and permittivity from the study in r²SCAN."], "values": {"host_band_gap_eV": 1.47, "stable_charges": [0, -1], "transition_levels": [{"charges": "0/-1", "above_valence_band_eV": 0.01, "below_conduction_band_eV": 1.46, "kind": "shallow acceptor"}]}, "structure": {"cell": {"a": 3.616, "c": 13.185}, "sites": [["Hf", "4f", "1/3", "2/3", 0.0981], ["N", "4f", "1/3", "2/3", 0.5659], ["Se", "2b", 0, 0, 0.25]], "relaxed_in": "r²SCAN", "starting_structure": "a calculated one from the Open Quantum Materials Database"}, "ground_state": {"method": "r²SCAN", "program": "our DFT code", "energy_above_hull_meV_per_atom": 0, "magnetic_order": "none"}, "notes_on_the_results": {"notes": ["VASP then ran HSE06 on two of the defect's structures and on the perfect cell, with the atoms held. Those are the states that were stable in r²SCAN or might become so, and the hybrid hasn't tested any other charge. The valence-band top is the perfect cell's highest level, moved by r²SCAN's step from its k-point to the true top, and the gap of 1.5 eV is HSE06's by our DFT code. These values leave out spin–orbit coupling, which narrows the ground state's gap by 0.04 eV.", "As the Fermi level rises through the gap, the defect's charge goes from 0 to −1. (0/−1) is shallow: no deeper state of its hole was found, and a hydrogen-like model with a calculated band mass of 0.44 free-electron masses binds it by roughly 0.014 eV. No positive state was found to be stable in the gap.", "Counting from the valence-band top, the study from r²SCAN's energies, in the same gap, has (0/−1) shallow, about 0.014 eV from the valence-band top by a hydrogen-like model.", "At a charge of −1, it has 4 N at 1.93 to 1.97 Å, where Hf had 4 N at 2.13 to 2.16 Å and 3 Se at 2.89 Å (of which 3 Se are now 3.22 Å away), and lies 0.4 Å off the site.", "The remaining notes are on the crystal's structure and ground state.", "An estimate puts this formula's other structure higher. It rests on a stored DFT result in VASP's r²SCAN+rVV10, shifted by a fit to the scale of our DFT code's r²SCAN. Only the shift depends on a structure that a learned potential relaxed.", "At its size, the gap in r²SCAN is typically 20 to 40% too narrow, by our tests, and can be under half the real one."], "on_the_method": {"known_error": "Only two deep acceptors' levels were checked, which were 0.06 and 0.13 eV deeper than measured."}}, "run_times": {"this_property": ["Our DFT code, r²SCAN single point (10 atoms, 98 k-points): 5 s on 4 vCPUs (AMD EPYC).", "Our DFT code, HSE06 single point with band energies (10 atoms, 128 k-points, bands at 1 k-point): 47 s on 16 vCPUs (AMD EPYC).", "Our DFT code, r²SCAN single point with band energies (10 atoms, 192 k-points, bands at 4 k-points): 5 s on 4 vCPUs (AMD EPYC).", "Our DFT code, r²SCAN DFPT Γ-point phonons, permittivity and Born charges with their ground state (10 atoms, 128 k-points, further k-points of its own for the field's response): 25 s on 16 vCPUs (AMD EPYC).", "pydefect, finite-size charge corrections, 10 runs: 2 to 4 s each on 4 vCPUs, summing to 23 s.", "Its runs, timed or not, include those on the perfect crystal, and the semilocal search for the defect's structures."]}}